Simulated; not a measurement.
{"formula": "LaPdScS3", "space_group": "P2_1/m", "property": "electric field gradients and quadrupole couplings", "method": {"name": "r²SCAN", "program": "dft", "known_error": "In our tests on 74 crystals, 83 quadrupole couplings of various elements lay typically 10% from the measured ones, and within 25% four times in five, though small ones can be far off."}, "notes": ["The gradients are for atoms at rest. Vzz is the tensor's principal value of largest size. A coupling is the size of eQVzz/h, for the isotope's tabulated quadrupole moment Q (Stone, IAEA, INDC(NDS)-0833, 2021). A site's number counts its element's sites in the structure's order."], "caution": "Some of these results are doubtful; see the notes after them.", "values": {"sites": {"La": {"Vzz_1e21_V_per_m2": 7.16, "asymmetry": 0.2, "isotope": "139La", "quadrupole_coupling_size_MHz": 35.7, "highest_NQR_line_MHz": 7.61}, "Pd": {"Vzz_1e21_V_per_m2": null}, "Sc": {"Vzz_1e21_V_per_m2": -2.18, "asymmetry": 0.6, "Vzz_axis": "along c (towards a neighbouring S)", "isotope": "45Sc", "quadrupole_coupling_size_MHz": 11.6, "highest_NQR_line_MHz": 2.39}, "S1": {"Vzz_1e21_V_per_m2": 2.91, "asymmetry": 0.45, "isotope": "33S", "quadrupole_coupling_size_MHz": 4.89, "highest_NQR_line_MHz": 2.52}, "S2": {"Vzz_1e21_V_per_m2": -2.4, "asymmetry": 0.28, "isotope": "33S", "quadrupole_coupling_size_MHz": 4.03, "highest_NQR_line_MHz": 2.04}, "S3": {"Vzz_1e21_V_per_m2": -5.03, "asymmetry": 0.4, "isotope": "33S", "quadrupole_coupling_size_MHz": 8.44, "highest_NQR_line_MHz": 4.33}}}, "structure": {"cell": {"a": 7.553, "b": 3.87, "c": 8.696, "beta": 106.8}, "sites": [["La", "2e", 0.2245, 0.25, 0.2601], ["Pd", "2e", 0.1279, 0.25, 0.5739], ["Sc", "2e", 0.6892, 0.25, 0.1739], ["S", "2e", 0.0855, 0.25, 0.8549], ["S", "2e", 0.5639, 0.25, 0.863], ["S", "2e", 0.6947, 0.25, 0.4673]], "relaxed_in": "r²SCAN", "starting_structure": "a calculated one from the Alexandria database"}, "ground_state": {"method": "r²SCAN", "program": "dft", "energy_above_hull_meV_per_atom": 70, "magnetic_order": "none"}, "notes_on_the_results": {"notes": ["In 10²¹ V/m², Vzz comes out as −3.77 (asymmetry 0.85) at Pd. That isn't given as a value, since it's what is left of large parts that cancel, on which our codes have disagreed.", "At La, S1, S2 and S3, a coarser mesh of k-points may change the gradient by up to a quarter, or by 0.04 × 10²¹ V/m² where it is small.", "Where the asymmetry is near 1, Vzz's sign and axis say little.", "The remaining notes are on the crystal's structure and ground state.", "The ground state's bands, in r²SCAN, touch or overlap only slightly, and that functional can close a real gap."]}, "run_times": {"this_property": ["r²SCAN single point with electric field gradients, 2 runs (12 atoms): 11 s (360 k-points) and 22 s (756 k-points) on 16 vCPUs."]}}